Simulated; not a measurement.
{"formula": "Li2CeP2", "space_group": "P-3m1", "property": "elastic stiffness", "method": {"name": "r²SCAN, from the stresses under strains of about 1% with the atoms relaxed, at 0 K", "program": "dft", "known_error": "In our tests of r²SCAN on semiconductors and insulators without moments, the bulk modulus was typically 6% from the measured one (167 crystals), and the shear modulus 4%, mostly too high (57)."}, "notes": ["The constants are the independent ones, in Voigt's notation, with x along a and y in the plane of a and b.", "The first three moduli are a polycrystal's, as Hill's means of Reuss's and Voigt's bounds, and they give the sound speeds and the Debye temperature. The hydrostatic bulk modulus is a single crystal's, in the limit of zero pressure. The minimum conductivity is Cahill's estimate of what vibrations alone would carry in the same solid fully disordered, at high temperature, and isn't the crystal's.", "An elastically stable crystal can still have unstable vibrations.", "The remaining notes are on the crystal's structure and ground state.", "r²SCAN leaves the 4f electron of trivalent Ce at the Fermi level, which can make an insulator a metal. A partly filled 4f shell has several states in r²SCAN, and a calculation can end in one that is up to 0.1 eV per atom above the lowest."], "caution": "The crystal's structure or ground state is in some doubt; see the notes after the results.", "values": {"bulk_modulus_GPa": 57.6, "shear_modulus_GPa": 37.4, "young_modulus_GPa": 92.3, "poisson_ratio": 0.23, "elastically_stable": true, "elastic_constants_GPa": {"C11": 117, "C12": 29.5, "C13": 34.0, "C33": 92.3, "C44": 34.7, "C14": 2.5}, "density_g_per_cm3": 3.61, "hydrostatic_bulk_modulus_GPa": 57.4, "bulk_modulus_bounds_GPa": [57.4, 57.9], "shear_modulus_bounds_GPa": [37.0, 37.8], "universal_anisotropy_index": 0.12, "bulk_over_shear_modulus": 1.54, "young_moduli_along_x_y_z_GPa": [101, 101, 76.5], "linear_compressibilities_along_x_y_z_per_TPa": [5.21, 5.21, 6.99], "longitudinal_sound_speed_km_per_s": 5.46, "transverse_sound_speed_km_per_s": 3.22, "mean_sound_speed_km_per_s": 3.57, "debye_temperature_K": 392, "minimum_lattice_thermal_conductivity_W_per_m_K": 0.9}, "measured": ["Measured: density 3.45 g/cm³ (hexagonal, X-ray density, X-ray diffraction).", "Measured: density 3.41 g/cm³ (anti-Ce2O2S (La2O3) type)."], "structure": {"cell": {"a": 4.152, "c": 6.656}, "sites": [["Li", "2d", "1/3", "2/3", 0.3787], ["Ce", "1a", 0, 0, 0], ["P", "2d", "1/3", "2/3", 0.7687]], "relaxed_in": "r²SCAN", "starting_structure": "a calculated one from the Materials Project"}, "ground_state": {"method": "r²SCAN", "program": "dft", "energy_above_hull_meV_per_atom": 10, "magnetic_order": "none"}, "notes_on_the_results": {"notes": ["The remaining notes are on the crystal's structure and ground state.", "At its size, the gap in r²SCAN is typically 20 to 40% too narrow, by our tests, and can be under half the real one.", "Its Ce comes out tetravalent, with no moment, which is doubtful in a compound without N, O, F or Cl: in our tests Ce was trivalent in all 30 such compounds that had a gap and a measured structure, though most of their formulas ask for that. So the real crystal, if it exists, may have moments on Ce, and then a narrower gap or none, whatever the method's usual error."]}, "run_times": {"this_property": ["r²SCAN relaxation in a fixed cell for the elastic constants, 4 runs (5 atoms, 700 k-points): from 18 s to 27 s (both of those: 3 steps) on 16 vCPUs (AMD EPYC), summing to 94 s."]}}